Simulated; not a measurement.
{"formula": "Y2O2IBr", "space_group": "P4mm", "property": "refractive index and optical absorption", "method": {"name": "r²SCAN+rVV10 by independent particles, moved to HSE06's gap, without excitons, local fields, phonons or spin–orbit coupling", "program": "dft", "known_error": "In our tests on 54 crystals with direct gaps over 1.2 eV, it missed the refractive index measured below the gap by 3% on average, while Abbe numbers were about a quarter too high, and absorption near the edge was often only half the measured."}, "notes": ["Local fields would lower the index and the absorption most for light polarised perpendicular to its layers. In our tests on four layered semiconductors, that index less the one within the layers was 0.2 to 0.6 too high, so a large birefringence may be half the real one, and a small one many times too small or of the wrong sign. If p, d or f levels of I form a band edge, spin–orbit coupling mixes them, which can brighten a weak or forbidden transition, though not one that parity forbids, and can shrink the spread between polarisations.", "The remaining notes are on the crystal's structure and ground state.", "The gap in r²SCAN+rVV10 is typically 20 to 30% too narrow, by our tests.", "With spin–orbit coupling a gap in r²SCAN+rVV10 is usually too narrow, so it needn't be nearer the real one than the gap without."], "caution": "Some of these results are doubtful; see the notes after them.", "structure": {"cell": {"a": 3.878, "c": 8.731}, "sites": [["Y", "1a", 0, 0, 0], ["Y", "1b", 0.5, 0.5, 0.2532], ["O", "2c", 0.5, 0, 0.1271], ["I", "1a", 0, 0, 0.471], ["Br", "1b", 0.5, 0.5, 0.8142]], "relaxed_in": "r²SCAN+rVV10", "starting_structure": "a calculated one from the Open Quantum Materials Database"}, "values": {"refractive_index_at_long_wavelengths": 2.06, "electronic_permittivity": 4.25, "refractive_index_at_589_nm": 2.11, "refractive_index_at_589_nm_by_polarisation": {"across c": 2.15, "along c": 2.03}, "birefringence_at_long_wavelengths": 0.107, "birefringence_at_589_nm": 0.118, "abbe_number": 30, "onset_of_direct_absorption_at_1_per_μm_eV": 5.19, "onset_above_band_gap_eV": 0.65, "onset_of_direct_absorption_at_10_per_μm_eV": 5.53, "direct_absorption_at_589_nm_per_μm": 0, "efficiency_of_an_ideal_solar_cell_0.5_μm_thick_by_direct_absorption_percent": 0.0}, "ground_state": {"method": "r²SCAN+rVV10", "program": "dft", "energy_above_hull_meV_per_atom": 5, "magnetic_order": "none"}, "notes_on_the_results": {"notes": ["Every transition is moved up by 0.58 eV, which makes the least direct gap 4.77 eV, as in HSE06. The band gap in HSE06 is 4.54 eV, and without phonons nothing is absorbed between the two.", "The transition across r²SCAN+rVV10's least direct gap, at Γ, is weak: its Kane energy 2|p|²/m is 0.25 eV, as a mean over polarisations (0.37 across c and 0.00 along c). That is summed over the 2 transitions within about 0.03 eV of the lowest. The first transition at that point whose mean Kane energy is 1 eV or more lies 0.65 eV higher.", "Direct absorption that is under 1 per μm, but can still matter in a thick piece, begins at the least direct gap of 4.77 eV.", "Some polarisation reaches 1 per μm at 5.13 eV, and at 5.29 eV all of them do, a spread of 0.16 eV. By axis, it is first reached at 5.13 eV across c and 5.29 eV along c.", "Up to 12 eV, the mean ε₂, smoothed by 0.1 eV, has peaks of 7.5 at 7.2 eV and 7.5 at 8.2 eV.", "Spin–orbit coupling, which is left out, narrows the least direct gap by 0.35 eV, and may move the onsets by as much.", "The onsets share the error of HSE06's gap. In our tests on crystals other than halides to which it gave 4 to 6 eV, HSE06 missed 14 measured band gaps by 0.4 eV on average, nearly always too narrow, and 28 edges of absorption by as much, either way."]}, "run_times": {"this_property": ["HSE06 single point with band energies (6 atoms, 75 k-points, bands at 6 k-points): 20 s on 16 vCPUs (Intel Xeon).", "r²SCAN+rVV10 single point with independent-particle optics (6 atoms, 128 k-points, 65 bands, k·p interpolation between the k-points): 40 s on 4 vCPUs (Intel Xeon).", "r²SCAN+rVV10 single point with independent-particle optics (6 atoms, 128 k-points, 1 k-point for the optics, 24 empty bands): 19 s on 4 vCPUs (Intel Xeon).", "Together these used 9.3 vCPU-minutes."]}}